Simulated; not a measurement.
{"formula": "PtAu2", "space_group": "P-3m1", "property": "Bader charges", "method": {"name": "r²SCAN, with Bader's analysis of the density", "program": "our DFT code", "known_error": "In our tests on over 100 crystals, our DFT code's and VASP's mean charges of an element differed by 0.01 e in the median, and by about 0.3 e at most, in perchlorates, where our DFT code's match a calculation with all the electrons."}, "notes": ["A Bader charge is not an oxidation state: in a salt it's usually smaller, and in an alloy it also counts how the atoms share the space.", "Our own script averages the atoms' charges, and gives any maximum of the density on a bond between two like atoms of a non-metal or metalloid to those atoms.", "Electrons between the atoms, as in an electride, count as an atom's unless the density has a maximum there.", "The values leave out spin–orbit coupling."], "structure": {"cell": {"a": 2.855, "c": 7.082}, "sites": [["Pt", "1a", 0, 0, 0], ["Au", "2d", "1/3", "2/3", 0.3303]], "relaxed_in": "r²SCAN", "starting_structure": "a calculated one from the Alexandria database"}, "values": {"mean_charges_e": {"Pt": -0.07, "Au": 0.03}, "mean_basin_volumes_Å3": {"Pt": 16.8, "Au": 16.6}}, "ground_state": {"method": "r²SCAN", "program": "our DFT code", "energy_above_hull_meV_per_atom": 12, "magnetic_order": "none"}, "run_times": {"this_property": ["Our DFT code, r²SCAN single point with Bader charges (3 atoms, 4,608 k-points): 18 s on 4 vCPUs (AMD EPYC)."]}}